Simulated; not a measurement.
{"formula": "BeTe", "space_group": "P6_3mc", "property": "self-trapping of a carrier as a small polaron", "of": {"carrier": "electron"}, "method": {"name": "r²SCAN supercell at one k-point, searched from several distortions in PBEsol, with the carrier's self-interaction avoided by taking its energy from an orbital of the distorted, neutral cell and its forces from a run with a twentieth of it", "program": "VASP 6.6.1, with our DFT code for the permittivities", "known_error": "In 34 cases in oxides and halides, of which only three were free holes, it agreed with measurement on whether a carrier traps itself."}, "notes": ["A starting distortion around a single atom was calculated for Be, and for no other element.", "The values leave out spin–orbit coupling.", "The remaining notes are on the crystal's structure and ground state.", "The gap in r²SCAN is typically 20 to 30% too narrow, by our tests.", "With spin–orbit coupling a gap in r²SCAN is usually too narrow, so it needn't be nearer the real one than the gap without."], "values": {"trapping_energy_eV": 0.0}, "structure": {"cell": {"a": 3.987, "c": 6.582}, "sites": [["Be", "2b", "1/3", "2/3", 0], ["Te", "2b", "1/3", "2/3", 0.3736]], "relaxed_in": "r²SCAN", "starting_structure": "a calculated one from the Materials Project"}, "ground_state": {"method": "r²SCAN", "program": "our DFT code", "energy_above_hull_meV_per_atom": 6, "magnetic_order": "none"}, "notes_on_the_results": {"notes": ["The supercell has 48 atoms, and its images lie 10.3 Å apart. In that cell, at one mean-value k-point, away from Γ, VASP relaxed two starting distortions with PBEsol, in which none bound the electron, and then the likeliest of them with r²SCAN. In r²SCAN, at that k-point, the undistorted cell's lowest empty orbital is 63% on Be and 37% on Te, counting only what lies within spheres about the atoms, which would miss much of it if it is s-like.", "No self-trapped electron was found. From the likeliest starting structure it spread too far to count as localised in both functionals, even when the forces that it exerts on the atoms were artificially increased. So the trapping energy is given as 0. A large polaron, wider than the cell, isn't ruled out.", "The remaining notes are on the crystal's structure and ground state.", "The crystal lies 6 meV per atom above another structure of this formula, one from the Materials Project in space group F-43m."]}, "run_times": {"this_property": ["Our DFT code, r²SCAN single point (4 atoms, 144 k-points): 3 s on 4 vCPUs (AMD EPYC).", "Our DFT code, r²SCAN DFPT Γ-point phonons, permittivity and Born charges with their ground state (4 atoms, 144 k-points, 600-point k-mesh for the density and further k-points of its own for the field's response): 31 s on 4 vCPUs (AMD EPYC)."]}}